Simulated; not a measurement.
{"material": "amorphous Al₀.₅Sc₀.₅O₀.₉₁N₀.₃₉ on 4H-SiC", "family": "amorphous insulators on GaN and silicon carbide", "design": {"channel": "4H-SiC", "host": "Al", "guest": "Sc", "share": 0.5, "nitrogen": 0.3}, "what": "one periodic stack of amorphous Al₀.₅Sc₀.₅O₀.₉₁N₀.₃₉ and 4H-SiC(0001), with two interfaces", "formula": "Al24Sc24C120H24N22O51Si120", "method": "Quenched from the melt with the learned potential PET-MAD, and partly relaxed in r²SCAN with the channel's inner planes held. The barriers use this stack's line-up, HSE06 edges for the channel, and dielectric-dependent PBE0 edges for the vibrating glass. The channel is two mirrored halves, whose backs are capped with hydrogen and face each other across a gap.", "check_against_measurements": {"summary": "Barriers for holes were compared with 18 photoemission values from three groups, mostly of simple oxides on GaN. A change of insulator within one group's values was 0.63 eV off, against 1.03 eV for predicting no change, but among the metal oxides alone it was hardly better than predicting no change. Barriers for electrons failed the same check (1.6 eV off, no better than no change), and oxynitrides, the interface's own dipole and the other properties are unchecked.", "properties": {"barrier for holes": {"bar": "missed, with an error in a change of 0.63 eV, where 0.5 was allowed and predicting no change gives 1.03", "least_change_taken_as_resolved": "0.65 eV"}}, "failed": {"barrier for electrons": "an error in a change of 1.63 eV, against a bar of 0.50 and 1.60 for predicting no change"}}, "known_limit": "Against 12 measured cases on GaN and SiC, ten of this method's conduction edges were within about 0.8 eV, as often high as low. MgO's was about 3 eV too low, and that of an oxide of Al and Ti 1.5 eV too high. So a change in the barrier for electrons between insulators was no better than predicting none.", "caveats": ["By our own rule, a cell is partly crystallised if its cations' strongest Bragg peak is over half a perfect crystal's. Glassy ones have 0.15 to 0.4 of it, and some lie between.", "The hybrid's gaps of these glasses can miss those of real films by about 2 eV either way. Silica's is 9.9 eV against a measured 8.9 (Afanas'ev and Stesmans, 2000), and MgO's barriers on GaN are 2.3 eV for holes and 0.1 for electrons, against a measured 1.2 and 2.8 (Supardan and colleagues, 2019)."], "against_photoemission": "This very pair wasn't compared. In the check's Al₂O₃ on 4H-SiC, the insulator's conduction edge over the channel's valence edge is 0.82 eV below one group's measured value, and the barrier for holes is 0.71 eV above one group's measured value. In the check's Al₂Hf₂O₇ on 4H-SiC, the insulator's conduction edge over the channel's valence edge is 0.24 eV below one group's measured value, and the barrier for holes is 1.01 eV above one group's measured value. Nitrogen moves the valence edge, and this design may miss by another amount.", "quench_ps": 13.8, "partly_crystallised": false, "strongest_bragg_peak_of_the_cations": 0.333, "barriers_ev": {"electrons": 0.92, "holes": 0.832}, "r2scan_gap_at_one_k_point_ev": 1.7, "largest_force_left_ev_angstrom": 0.064, "structure_from_learned_potential": {"lattice_angstrom": [[9.228, 5.328, 0.0], [-9.228, 5.328, 0.0], [0.0, 0.0, 45.45]], "sites_fractional": [["Si", 0.0042, 0.5074, 0.6019], ["Si", 0.1722, 0.8436, 0.6041], ["Si", 0.0051, 0.0041, 0.602], ["Si", 0.1663, 0.338, 0.6049], ["Si", 0.3421, 0.6748, 0.6042], ["Si", 0.3316, 0.1698, 0.6043], ["Si", 0.5031, 0.5059, 0.604], ["Si", 0.6721, 0.8398, 0.602], ["Si", 0.5034, 0.0068, 0.6019], ["Si", 0.6698, 0.3396, 0.6025], ["Si", 0.8368, 0.6702, 0.6036], ["Si", 0.835, 0.1715, 0.5996], ["C", 0.1735, 0.6747, 0.5902], ["C", 0.3365, 0.0064, 0.5888], ["C", 0.168, 0.1718, 0.5894], ["C", 0.336, 0.5048, 0.5904], ["C", 0.5056, 0.8398, 0.589], ["C", 0.5008, 0.3379, 0.59], ["C", 0.6696, 0.671, 0.5898], ["C", 0.8378, 0.0037, 0.5883], ["C", 0.6685, 0.1727, 0.5883], ["C", 0.8359, 0.5048, 0.5888], ["C", 0.0025, 0.8365, 0.5894], ["C", 0.0025, 0.3394, 0.5886], ["Si", 0.1684, 0.6684, 0.5481], ["Si", 0.3335, 0.0011, 0.5476], ["Si", 0.1671, 0.1676, 0.5478], ["Si", 0.3336, 0.5006, 0.5483], ["Si", 0.5005, 0.834, 0.5474], ["Si", 0.4996, 0.3339, 0.548], ["Si", 0.6669, 0.667, 0.5478], ["Si", 0.8342, 0.0001, 0.5469], ["Si", 0.6664, 0.1679, 0.547], ["Si", 0.8335, 0.5008, 0.5474], ["Si", 0.0005, 0.8337, 0.5477], ["Si", 0.001, 0.3346, 0.5473], ["C", 0.1667, 0.5, 0.5338], ["C", 0.3333, 0.8333, 0.5338], ["C", 0.1667, 1.0, 0.5338], ["C", 0.3333, 0.3333, 0.5338], ["C", 0.5, 0.6667, 0.5338], ["C", 0.5, 0.1667, 0.5338], ["C", 0.6667, 0.5, 0.5338], ["C", 0.8333, 0.8333, 0.5338], ["C", 0.6667, 1.0, 0.5338], ["C", 0.8333, 0.3333, 0.5338], ["C", 0.0, 0.6667, 0.5338], ["C", 0.0, 0.1667, 0.5338], ["Si", 0.1667, 0.5, 0.4922], ["Si", 0.3333, 0.8333, 0.4922], ["Si", 0.1667, 1.0, 0.4922], ["Si", 0.3333, 0.3333, 0.4922], ["Si", 0.5, 0.6667, 0.4922], ["Si", 0.5, 0.1667, 0.4922], ["Si", 0.6667, 0.5, 0.4922], ["Si", 0.8333, 0.8333, 0.4922], ["Si", 0.6667, 1.0, 0.4922], ["Si", 0.8333, 0.3333, 0.4922], ["Si", 0.0, 0.6667, 0.4922], ["Si", 0.0, 0.1667, 0.4922], ["C", 0.1667, 0.6667, 0.4783], ["C", 0.3333, 0.0, 0.4783], ["C", 0.1667, 0.1667, 0.4783], ["C", 0.3333, 0.5, 0.4783], ["C", 0.5, 0.8333, 0.4783], ["C", 0.5, 0.3333, 0.4783], ["C", 0.6667, 0.6667, 0.4783], ["C", 0.8333, 0.0, 0.4783], ["C", 0.6667, 0.1667, 0.4783], ["C", 0.8333, 0.5, 0.4783], ["C", 0.0, 0.8333, 0.4783], ["C", 0.0, 0.3333, 0.4783], ["Si", 0.1667, 0.6667, 0.4367], ["Si", 0.3333, 0.0, 0.4367], ["Si", 0.1667, 0.1667, 0.4367], ["Si", 0.3333, 0.5, 0.4367], ["Si", 0.5, 0.8333, 0.4367], ["Si", 0.5, 0.3333, 0.4367], ["Si", 0.6667, 0.6667, 0.4367], ["Si", 0.8333, 0.0, 0.4367], ["Si", 0.6667, 0.1667, 0.4367], ["Si", 0.8333, 0.5, 0.4367], ["Si", 0.0, 0.8333, 0.4367], ["Si", 0.0, 0.3333, 0.4367], ["C", 1.0, 0.5, 0.423], ["C", 0.1667, 0.8333, 0.423], ["C", 0.0, 0.0, 0.423], ["C", 0.1667, 0.3333, 0.423], ["C", 0.3333, 0.6667, 0.423], ["C", 0.3333, 0.1667, 0.423], ["C", 0.5, 0.5, 0.423], ["C", 0.6667, 0.8333, 0.423], ["C", 0.5, 1.0, 0.423], ["C", 0.6667, 0.3333, 0.423], ["C", 0.8333, 0.6667, 0.423], ["C", 0.8333, 0.1667, 0.423], ["Si", 1.0, 0.5, 0.3814], ["Si", 0.1667, 0.8333, 0.3814], ["Si", 0.0, 0.0, 0.3814], ["Si", 0.1667, 0.3333, 0.3814], ["Si", 0.3333, 0.6667, 0.3814], ["Si", 0.3333, 0.1667, 0.3814], ["Si", 0.5, 0.5, 0.3814], ["Si", 0.6667, 0.8333, 0.3814], ["Si", 0.5, 1.0, 0.3814], ["Si", 0.6667, 0.3333, 0.3814], ["Si", 0.8333, 0.6667, 0.3814], ["Si", 0.8333, 0.1667, 0.3814], ["C", 0.1667, 0.6667, 0.3675], ["C", 0.3333, 0.0, 0.3675], ["C", 0.1667, 0.1667, 0.3675], ["C", 0.3333, 0.5, 0.3675], ["C", 0.5, 0.8333, 0.3675], ["C", 0.5, 0.3333, 0.3675], ["C", 0.6667, 0.6667, 0.3675], ["C", 0.8333, 0.0, 0.3675], ["C", 0.6667, 0.1667, 0.3675], ["C", 0.8333, 0.5, 0.3675], ["C", 0.0, 0.8333, 0.3675], ["C", 0.0, 0.3333, 0.3675], ["H", 0.1667, 0.6667, 0.3439], ["H", 0.3333, 0.0, 0.3439], ["H", 0.1667, 0.1667, 0.3439], ["H", 0.3333, 0.5, 0.3439], ["H", 0.5, 0.8333, 0.3439], ["H", 0.5, 0.3333, 0.3439], ["H", 0.6667, 0.6667, 0.3439], ["H", 0.8333, 0.0, 0.3439], ["H", 0.6667, 0.1667, 0.3439], ["H", 0.8333, 0.5, 0.3439], ["H", 0.0, 0.8333, 0.3439], ["H", 0.0, 0.3333, 0.3439], ["Si", 0.9993, 0.4952, 0.0003], ["Si", 0.1596, 0.8297, 0.9983], ["Si", 0.9936, 0.9937, 0.9994], ["Si", 0.165, 0.3292, 0.9985], ["Si", 0.3327, 0.6648, 0.998], ["Si", 0.3295, 0.1622, 0.9986], ["Si", 0.4986, 0.4987, 0.0068], ["Si", 0.6617, 0.8381, 0.9998], ["Si", 0.4975, 0.9995, 0.0004], ["Si", 0.6668, 0.3357, 0.9964], ["Si", 0.8346, 0.6673, 0.9995], ["Si", 0.8342, 0.1684, 0.9992], ["C", 0.1663, 0.6644, 0.0131], ["C", 0.3304, 0.9984, 0.0132], ["C", 0.1636, 0.1624, 0.0127], ["C", 0.3308, 0.4979, 0.0133], ["C", 0.4954, 0.8318, 0.0141], ["C", 0.4979, 0.3305, 0.0129], ["C", 0.6657, 0.6687, 0.0126], ["C", 0.831, 0.9997, 0.0135], ["C", 0.666, 0.1684, 0.0125], ["C", 0.832, 0.4992, 0.0127], ["C", 0.9959, 0.8319, 0.0144], ["C", 0.0007, 0.3308, 0.0142], ["Si", 0.1669, 0.6667, 0.0547], ["Si", 0.3323, 0.9994, 0.0549], ["Si", 0.1656, 0.1653, 0.0548], ["Si", 0.332, 0.4997, 0.0558], ["Si", 0.4987, 0.8333, 0.0554], ["Si", 0.4996, 0.3319, 0.0556], ["Si", 0.6672, 0.6678, 0.0557], ["Si", 0.8332, 0.0004, 0.0552], ["Si", 0.667, 0.1675, 0.0547], ["Si", 0.8335, 0.4998, 0.0548], ["Si", 0.9997, 0.8332, 0.0554], ["Si", 0.0001, 0.3326, 0.0554], ["C", 0.1667, 0.5, 0.0691], ["C", 0.3333, 0.8333, 0.0691], ["C", 0.1667, 1.0, 0.0691], ["C", 0.3333, 0.3333, 0.0691], ["C", 0.5, 0.6667, 0.0691], ["C", 0.5, 0.1667, 0.0691], ["C", 0.6667, 0.5, 0.0691], ["C", 0.8333, 0.8333, 0.0691], ["C", 0.6667, 1.0, 0.0691], ["C", 0.8333, 0.3333, 0.0691], ["C", 0.0, 0.6667, 0.0691], ["C", 0.0, 0.1667, 0.0691], ["Si", 0.1667, 0.5, 0.1108], ["Si", 0.3333, 0.8333, 0.1108], ["Si", 0.1667, 1.0, 0.1108], ["Si", 0.3333, 0.3333, 0.1108], ["Si", 0.5, 0.6667, 0.1108], ["Si", 0.5, 0.1667, 0.1108], ["Si", 0.6667, 0.5, 0.1108], ["Si", 0.8333, 0.8333, 0.1108], ["Si", 0.6667, 1.0, 0.1108], ["Si", 0.8333, 0.3333, 0.1108], ["Si", 0.0, 0.6667, 0.1108], ["Si", 0.0, 0.1667, 0.1108], ["C", 0.1667, 0.6667, 0.1247], ["C", 0.3333, 0.0, 0.1247], ["C", 0.1667, 0.1667, 0.1247], ["C", 0.3333, 0.5, 0.1247], ["C", 0.5, 0.8333, 0.1247], ["C", 0.5, 0.3333, 0.1247], ["C", 0.6667, 0.6667, 0.1247], ["C", 0.8333, 0.0, 0.1247], ["C", 0.6667, 0.1667, 0.1247], ["C", 0.8333, 0.5, 0.1247], ["C", 0.0, 0.8333, 0.1247], ["C", 0.0, 0.3333, 0.1247], ["Si", 0.1667, 0.6667, 0.1662], ["Si", 0.3333, 0.0, 0.1662], ["Si", 0.1667, 0.1667, 0.1662], ["Si", 0.3333, 0.5, 0.1662], ["Si", 0.5, 0.8333, 0.1662], ["Si", 0.5, 0.3333, 0.1662], ["Si", 0.6667, 0.6667, 0.1662], ["Si", 0.8333, 0.0, 0.1662], ["Si", 0.6667, 0.1667, 0.1662], ["Si", 0.8333, 0.5, 0.1662], ["Si", 0.0, 0.8333, 0.1662], ["Si", 0.0, 0.3333, 0.1662], ["C", 1.0, 0.5, 0.1799], ["C", 0.1667, 0.8333, 0.1799], ["C", 0.0, 0.0, 0.1799], ["C", 0.1667, 0.3333, 0.1799], ["C", 0.3333, 0.6667, 0.1799], ["C", 0.3333, 0.1667, 0.1799], ["C", 0.5, 0.5, 0.1799], ["C", 0.6667, 0.8333, 0.1799], ["C", 0.5, 1.0, 0.1799], ["C", 0.6667, 0.3333, 0.1799], ["C", 0.8333, 0.6667, 0.1799], ["C", 0.8333, 0.1667, 0.1799], ["Si", 1.0, 0.5, 0.2216], ["Si", 0.1667, 0.8333, 0.2216], ["Si", 0.0, 0.0, 0.2216], ["Si", 0.1667, 0.3333, 0.2216], ["Si", 0.3333, 0.6667, 0.2216], ["Si", 0.3333, 0.1667, 0.2216], ["Si", 0.5, 0.5, 0.2216], ["Si", 0.6667, 0.8333, 0.2216], ["Si", 0.5, 1.0, 0.2216], ["Si", 0.6667, 0.3333, 0.2216], ["Si", 0.8333, 0.6667, 0.2216], ["Si", 0.8333, 0.1667, 0.2216], ["C", 0.1667, 0.6667, 0.2355], ["C", 0.3333, 0.0, 0.2355], ["C", 0.1667, 0.1667, 0.2355], ["C", 0.3333, 0.5, 0.2355], ["C", 0.5, 0.8333, 0.2355], ["C", 0.5, 0.3333, 0.2355], ["C", 0.6667, 0.6667, 0.2355], ["C", 0.8333, 0.0, 0.2355], ["C", 0.6667, 0.1667, 0.2355], ["C", 0.8333, 0.5, 0.2355], ["C", 0.0, 0.8333, 0.2355], ["C", 0.0, 0.3333, 0.2355], ["H", 0.1667, 0.6667, 0.259], ["H", 0.3333, 0.0, 0.259], ["H", 0.1667, 0.1667, 0.259], ["H", 0.3333, 0.5, 0.259], ["H", 0.5, 0.8333, 0.259], ["H", 0.5, 0.3333, 0.259], ["H", 0.6667, 0.6667, 0.259], ["H", 0.8333, 0.0, 0.259], ["H", 0.6667, 0.1667, 0.259], ["H", 0.8333, 0.5, 0.259], ["H", 0.0, 0.8333, 0.259], ["H", 0.0, 0.3333, 0.259], ["N", 0.1754, 0.8601, 0.6417], ["Sc", 0.9836, 0.3372, 0.6604], ["N", 0.3487, 0.3596, 0.8488], ["O", 0.5183, 0.666, 0.8703], ["O", 0.0186, 0.6693, 0.7419], ["O", 0.4081, 0.03, 0.6956], ["Sc", 0.3276, 0.9649, 0.7817], ["O", 0.6666, 0.3407, 0.6389], ["N", 0.8544, 0.5407, 0.6941], ["O", 0.2976, 0.7707, 0.8016], ["O", 0.7415, 0.2445, 0.8024], ["N", 0.8288, 0.8352, 0.9102], ["O", 0.9497, 0.8027, 0.8526], ["Al", 0.1486, 0.7476, 0.8253], ["Sc", 0.793, 0.9906, 0.9323], ["Sc", 0.0857, 0.292, 0.8825], ["O", 0.3976, 0.3708, 0.7448], ["O", 0.6912, 0.8554, 0.6391], ["Al", 0.9443, 0.4827, 0.7201], ["O", 0.5027, 0.3265, 0.69], ["N", 0.1697, 0.3276, 0.9608], ["Sc", 0.1517, 0.6584, 0.9416], ["O", 0.9716, 0.1695, 0.9168], ["O", 0.506, 0.0144, 0.638], ["Al", 0.1747, 0.8247, 0.7237], ["Sc", 0.8572, 0.7229, 0.72], ["Al", 0.1467, 0.0099, 0.6643], ["Sc", 0.0366, 0.0267, 0.7662], ["Sc", 0.512, 0.1618, 0.9369], ["N", 0.385, 0.1088, 0.8866], ["O", 0.8367, 0.4007, 0.7522], ["Al", 0.9819, 0.8073, 0.9392], ["Al", 0.0452, 0.9645, 0.8292], ["O", 0.523, 0.9666, 0.8556], ["Al", 0.7074, 0.2204, 0.7655], ["O", 0.8603, 0.9037, 0.7372], ["O", 0.1643, 0.1988, 0.7958], ["Sc", 0.5403, 0.7043, 0.6699], ["O", 0.5093, 0.1408, 0.7553], ["Al", 0.8452, 0.0163, 0.6536], ["N", 0.8575, 0.4769, 0.8636], ["Sc", 0.8971, 0.3848, 0.8283], ["O", 0.8502, 0.1773, 0.9632], ["Al", 0.2477, 0.9099, 0.8928], ["O", 0.9814, 0.98, 0.9623], ["O", 0.9679, 0.6473, 0.9172], ["Sc", 0.4159, 0.7858, 0.8751], ["Al", 0.0514, 0.215, 0.7074], ["N", 0.1341, 0.8167, 0.9622], ["Sc", 0.2259, 0.359, 0.7649], ["O", 0.6653, 0.6549, 0.6972], ["Al", 0.841, 0.6134, 0.8407], ["Sc", 0.6852, 0.504, 0.6699], ["O", 0.1116, 0.9396, 0.9108], ["Al", 0.8916, 0.5732, 0.7722], ["O", 0.3753, 0.5435, 0.6931], ["O", 0.3747, 0.7013, 0.6402], ["O", 0.1915, 0.1734, 0.6936], ["O", 0.9971, 0.0006, 0.6396], ["Al", 0.7722, 0.9861, 0.7193], ["Sc", 0.5063, 0.969, 0.7271], ["O", 0.9158, 0.9205, 0.8004], ["O", 0.1762, 0.9261, 0.8123], ["Sc", 0.3821, 0.1959, 0.7258], ["Al", 0.2039, 0.3316, 0.8245], ["O", 0.8304, 0.6759, 0.9635], ["Al", 0.2911, 0.2047, 0.8735], ["N", 0.3196, 0.1665, 0.6422], ["O", 0.6503, 0.8568, 0.9645], ["N", 0.052, 0.3986, 0.704], ["N", 0.0912, 0.0876, 0.8611], ["O", 0.3255, 0.8453, 0.7472], ["Al", 0.0223, 0.5746, 0.8863], ["N", 0.6733, 0.5979, 0.8262], ["O", 0.2035, 0.9968, 0.7472], ["Sc", 0.3394, 0.848, 0.6635], ["O", 0.3311, 0.1611, 0.9622], ["Al", 0.5499, 0.1072, 0.8777], ["O", 0.0601, 0.864, 0.6944], ["N", 0.1065, 0.4717, 0.9085], ["N", 0.2036, 0.7106, 0.6946], ["O", 0.2555, 0.2867, 0.9059], ["Sc", 0.4988, 0.1771, 0.6616], ["Al", 0.0061, 0.3281, 0.9423], ["Sc", 0.5107, 0.5913, 0.7355], ["O", 0.3378, 0.8383, 0.9155], ["O", 0.5115, 0.5177, 0.641], ["O", 0.8322, 0.1591, 0.6356], ["Al", 0.2309, 0.5643, 0.7082], ["O", 0.8374, 0.66, 0.6396], ["Al", 0.4732, 0.8377, 0.9436], ["O", 0.0538, 0.1985, 0.745], ["Sc", 0.1578, 0.1466, 0.9393], ["Sc", 0.7167, 0.7349, 0.7919], ["N", 0.1867, 0.7461, 0.8658], ["Sc", 0.336, 0.4822, 0.9318], ["Sc", 0.3243, 0.3487, 0.6662], ["O", 0.5893, 0.8672, 0.7017], ["O", 0.7629, 0.6247, 0.7594], ["N", 0.3417, 0.6619, 0.9601], ["Al", 0.5127, 0.5293, 0.8475], ["O", 0.0025, 0.5103, 0.638], ["N", 0.6537, 0.3418, 0.9593], ["Sc", 0.7268, 0.5168, 0.9323], ["O", 0.0516, 0.3343, 0.8405], ["O", 0.2714, 0.4891, 0.8003], ["Al", 0.6314, 0.7141, 0.904], ["O", 0.5784, 0.8481, 0.9121], ["Sc", 0.0174, 0.6758, 0.6659], ["Al", 0.9757, 0.9181, 0.8837], ["O", 0.6517, 0.155, 0.9089], ["N", 0.5501, 0.5413, 0.9239], ["O", 0.2828, 0.5619, 0.7456], ["N", 0.9659, 0.6028, 0.8092], ["N", 0.8856, 0.0947, 0.6888], ["O", 0.0008, 0.4744, 0.9643], ["N", 0.5414, 0.7196, 0.7703], ["Al", 0.3541, 0.6629, 0.7813], ["O", 0.7151, 0.0859, 0.7421], ["O", 0.4973, 0.9958, 0.9637], ["N", 0.1576, 0.3401, 0.6421]]}, "structure_after_r2scan": {"lattice_angstrom": [[9.228, 5.328, 0.0], [-9.228, 5.328, 0.0], [0.0, 0.0, 45.45]], "sites_fractional": [["Si", 0.0028, 0.5048, 0.6019], ["Si", 0.1706, 0.8407, 0.6043], ["Si", 0.0034, 0.0015, 0.6022], ["Si", 0.1657, 0.3354, 0.6049], ["Si", 0.3407, 0.6719, 0.6042], ["Si", 0.3303, 0.1667, 0.6044], ["Si", 0.5021, 0.5034, 0.604], ["Si", 0.6706, 0.8371, 0.6023], ["Si", 0.5023, 0.0038, 0.602], ["Si", 0.6688, 0.3367, 0.6027], ["Si", 0.8354, 0.6676, 0.6038], ["Si", 0.8336, 0.1688, 0.6], ["C", 0.1722, 0.672, 0.5903], ["C", 0.3356, 0.0038, 0.5889], ["C", 0.1668, 0.1691, 0.5894], ["C", 0.3353, 0.5025, 0.5904], ["C", 0.5044, 0.8373, 0.5891], ["C", 0.5, 0.3356, 0.5902], ["C", 0.6686, 0.6689, 0.59], ["C", 0.8365, 0.0015, 0.5885], ["C", 0.6677, 0.1701, 0.5885], ["C", 0.8348, 0.5026, 0.5889], ["C", 0.0011, 0.8344, 0.5895], ["C", 0.0013, 0.3369, 0.5888], ["Si", 0.1682, 0.668, 0.5482], ["Si", 0.3333, 0.0006, 0.5477], ["Si", 0.1669, 0.1672, 0.5479], ["Si", 0.3335, 0.5002, 0.5483], ["Si", 0.5005, 0.8337, 0.5475], ["Si", 0.4994, 0.3334, 0.5481], ["Si", 0.6668, 0.6667, 0.5479], ["Si", 0.834, 0.9998, 0.547], ["Si", 0.6663, 0.1674, 0.5471], ["Si", 0.8333, 0.5003, 0.5475], ["Si", 0.0003, 0.8333, 0.5478], ["Si", 0.0007, 0.3342, 0.5474], ["C", 0.1667, 0.5, 0.5338], ["C", 0.3333, 0.8333, 0.5338], ["C", 0.1667, 1.0, 0.5338], ["C", 0.3333, 0.3333, 0.5338], ["C", 0.5, 0.6667, 0.5338], ["C", 0.5, 0.1667, 0.5338], ["C", 0.6667, 0.5, 0.5338], ["C", 0.8333, 0.8333, 0.5338], ["C", 0.6667, 1.0, 0.5338], ["C", 0.8333, 0.3333, 0.5338], ["C", 0.0, 0.6667, 0.5338], ["C", 0.0, 0.1667, 0.5338], ["Si", 0.1667, 0.5, 0.4922], ["Si", 0.3333, 0.8333, 0.4922], ["Si", 0.1667, 1.0, 0.4922], ["Si", 0.3333, 0.3333, 0.4922], ["Si", 0.5, 0.6667, 0.4922], ["Si", 0.5, 0.1667, 0.4922], ["Si", 0.6667, 0.5, 0.4922], ["Si", 0.8333, 0.8333, 0.4922], ["Si", 0.6667, 1.0, 0.4922], ["Si", 0.8333, 0.3333, 0.4922], ["Si", 0.0, 0.6667, 0.4922], ["Si", 0.0, 0.1667, 0.4922], ["C", 0.1667, 0.6667, 0.4783], ["C", 0.3333, 0.0, 0.4783], ["C", 0.1667, 0.1667, 0.4783], ["C", 0.3333, 0.5, 0.4783], ["C", 0.5, 0.8333, 0.4783], ["C", 0.5, 0.3333, 0.4783], ["C", 0.6667, 0.6667, 0.4783], ["C", 0.8333, 0.0, 0.4783], ["C", 0.6667, 0.1667, 0.4783], ["C", 0.8333, 0.5, 0.4783], ["C", 0.0, 0.8333, 0.4783], ["C", 0.0, 0.3333, 0.4783], ["Si", 0.1667, 0.6667, 0.4367], ["Si", 0.3333, 0.0, 0.4367], ["Si", 0.1667, 0.1667, 0.4367], ["Si", 0.3333, 0.5, 0.4367], ["Si", 0.5, 0.8333, 0.4367], ["Si", 0.5, 0.3333, 0.4367], ["Si", 0.6667, 0.6667, 0.4367], ["Si", 0.8333, 0.0, 0.4367], ["Si", 0.6667, 0.1667, 0.4367], ["Si", 0.8333, 0.5, 0.4367], ["Si", 0.0, 0.8333, 0.4367], ["Si", 0.0, 0.3333, 0.4367], ["C", 1.0, 0.5, 0.423], ["C", 0.1667, 0.8333, 0.423], ["C", 0.0, 0.0, 0.423], ["C", 0.1667, 0.3333, 0.423], ["C", 0.3333, 0.6667, 0.423], ["C", 0.3333, 0.1667, 0.423], ["C", 0.5, 0.5, 0.423], ["C", 0.6667, 0.8333, 0.423], ["C", 0.5, 1.0, 0.423], ["C", 0.6667, 0.3333, 0.423], ["C", 0.8333, 0.6667, 0.423], ["C", 0.8333, 0.1667, 0.423], ["Si", 1.0, 0.5, 0.3814], ["Si", 0.1667, 0.8333, 0.3814], ["Si", 0.0, 0.0, 0.3814], ["Si", 0.1667, 0.3333, 0.3814], ["Si", 0.3333, 0.6667, 0.3814], ["Si", 0.3333, 0.1667, 0.3814], ["Si", 0.5, 0.5, 0.3814], ["Si", 0.6667, 0.8333, 0.3814], ["Si", 0.5, 1.0, 0.3814], ["Si", 0.6667, 0.3333, 0.3814], ["Si", 0.8333, 0.6667, 0.3814], ["Si", 0.8333, 0.1667, 0.3814], ["C", 0.1667, 0.6667, 0.3675], ["C", 0.3333, 0.0, 0.3675], ["C", 0.1667, 0.1667, 0.3675], ["C", 0.3333, 0.5, 0.3675], ["C", 0.5, 0.8333, 0.3675], ["C", 0.5, 0.3333, 0.3675], ["C", 0.6667, 0.6667, 0.3675], ["C", 0.8333, 0.0, 0.3675], ["C", 0.6667, 0.1667, 0.3675], ["C", 0.8333, 0.5, 0.3675], ["C", 0.0, 0.8333, 0.3675], ["C", 0.0, 0.3333, 0.3675], ["H", 0.1667, 0.6667, 0.3439], ["H", 0.3333, 0.0, 0.3439], ["H", 0.1667, 0.1667, 0.3439], ["H", 0.3333, 0.5, 0.3439], ["H", 0.5, 0.8333, 0.3439], ["H", 0.5, 0.3333, 0.3439], ["H", 0.6667, 0.6667, 0.3439], ["H", 0.8333, 0.0, 0.3439], ["H", 0.6667, 0.1667, 0.3439], ["H", 0.8333, 0.5, 0.3439], ["H", 0.0, 0.8333, 0.3439], ["H", 0.0, 0.3333, 0.3439], ["Si", 0.9985, 0.4927, 0.0005], ["Si", 0.1589, 0.8272, 0.9986], ["Si", 0.9933, 0.9917, 0.9998], ["Si", 0.165, 0.3271, 0.9988], ["Si", 0.3327, 0.6628, 0.9984], ["Si", 0.3296, 0.1602, 0.9991], ["Si", 0.4989, 0.4973, 0.006], ["Si", 0.6618, 0.8363, 0.0002], ["Si", 0.4971, 0.9971, 0.0007], ["Si", 0.6661, 0.3335, 0.9969], ["Si", 0.8342, 0.6654, 0.0], ["Si", 0.8339, 0.1662, 0.9995], ["C", 0.1657, 0.6622, 0.0133], ["C", 0.3302, 0.9963, 0.0134], ["C", 0.1635, 0.1605, 0.0129], ["C", 0.3311, 0.496, 0.0135], ["C", 0.4954, 0.8302, 0.0144], ["C", 0.4976, 0.3293, 0.0131], ["C", 0.6655, 0.667, 0.0129], ["C", 0.8312, 0.9982, 0.0137], ["C", 0.6656, 0.1661, 0.0127], ["C", 0.8321, 0.4976, 0.0129], ["C", 0.9959, 0.8304, 0.0146], ["C", 0.0002, 0.3289, 0.0144], ["Si", 0.1669, 0.6663, 0.0547], ["Si", 0.3321, 0.9989, 0.0549], ["Si", 0.1655, 0.1648, 0.0548], ["Si", 0.3322, 0.4993, 0.0557], ["Si", 0.4986, 0.833, 0.0554], ["Si", 0.4994, 0.3319, 0.0555], ["Si", 0.6669, 0.6673, 0.0557], ["Si", 0.8331, 0.0001, 0.0552], ["Si", 0.667, 0.1671, 0.0546], ["Si", 0.8335, 0.4994, 0.0548], ["Si", 0.9996, 0.8328, 0.0554], ["Si", 0.0, 0.3321, 0.0553], ["C", 0.1667, 0.5, 0.0691], ["C", 0.3333, 0.8333, 0.0691], ["C", 0.1667, 1.0, 0.0691], ["C", 0.3333, 0.3333, 0.0691], ["C", 0.5, 0.6667, 0.0691], ["C", 0.5, 0.1667, 0.0691], ["C", 0.6667, 0.5, 0.0691], ["C", 0.8333, 0.8333, 0.0691], ["C", 0.6667, 1.0, 0.0691], ["C", 0.8333, 0.3333, 0.0691], ["C", 0.0, 0.6667, 0.0691], ["C", 0.0, 0.1667, 0.0691], ["Si", 0.1667, 0.5, 0.1108], ["Si", 0.3333, 0.8333, 0.1108], ["Si", 0.1667, 1.0, 0.1108], ["Si", 0.3333, 0.3333, 0.1108], ["Si", 0.5, 0.6667, 0.1108], ["Si", 0.5, 0.1667, 0.1108], ["Si", 0.6667, 0.5, 0.1108], ["Si", 0.8333, 0.8333, 0.1108], ["Si", 0.6667, 1.0, 0.1108], ["Si", 0.8333, 0.3333, 0.1108], ["Si", 0.0, 0.6667, 0.1108], ["Si", 0.0, 0.1667, 0.1108], ["C", 0.1667, 0.6667, 0.1247], ["C", 0.3333, 0.0, 0.1247], ["C", 0.1667, 0.1667, 0.1247], ["C", 0.3333, 0.5, 0.1247], ["C", 0.5, 0.8333, 0.1247], ["C", 0.5, 0.3333, 0.1247], ["C", 0.6667, 0.6667, 0.1247], ["C", 0.8333, 0.0, 0.1247], ["C", 0.6667, 0.1667, 0.1247], ["C", 0.8333, 0.5, 0.1247], ["C", 0.0, 0.8333, 0.1247], ["C", 0.0, 0.3333, 0.1247], ["Si", 0.1667, 0.6667, 0.1662], ["Si", 0.3333, 0.0, 0.1662], ["Si", 0.1667, 0.1667, 0.1662], ["Si", 0.3333, 0.5, 0.1662], ["Si", 0.5, 0.8333, 0.1662], ["Si", 0.5, 0.3333, 0.1662], ["Si", 0.6667, 0.6667, 0.1662], ["Si", 0.8333, 0.0, 0.1662], ["Si", 0.6667, 0.1667, 0.1662], ["Si", 0.8333, 0.5, 0.1662], ["Si", 0.0, 0.8333, 0.1662], ["Si", 0.0, 0.3333, 0.1662], ["C", 1.0, 0.5, 0.1799], ["C", 0.1667, 0.8333, 0.1799], ["C", 0.0, 0.0, 0.1799], ["C", 0.1667, 0.3333, 0.1799], ["C", 0.3333, 0.6667, 0.1799], ["C", 0.3333, 0.1667, 0.1799], ["C", 0.5, 0.5, 0.1799], ["C", 0.6667, 0.8333, 0.1799], ["C", 0.5, 1.0, 0.1799], ["C", 0.6667, 0.3333, 0.1799], ["C", 0.8333, 0.6667, 0.1799], ["C", 0.8333, 0.1667, 0.1799], ["Si", 1.0, 0.5, 0.2216], ["Si", 0.1667, 0.8333, 0.2216], ["Si", 0.0, 0.0, 0.2216], ["Si", 0.1667, 0.3333, 0.2216], ["Si", 0.3333, 0.6667, 0.2216], ["Si", 0.3333, 0.1667, 0.2216], ["Si", 0.5, 0.5, 0.2216], ["Si", 0.6667, 0.8333, 0.2216], ["Si", 0.5, 1.0, 0.2216], ["Si", 0.6667, 0.3333, 0.2216], ["Si", 0.8333, 0.6667, 0.2216], ["Si", 0.8333, 0.1667, 0.2216], ["C", 0.1667, 0.6667, 0.2355], ["C", 0.3333, 0.0, 0.2355], ["C", 0.1667, 0.1667, 0.2355], ["C", 0.3333, 0.5, 0.2355], ["C", 0.5, 0.8333, 0.2355], ["C", 0.5, 0.3333, 0.2355], ["C", 0.6667, 0.6667, 0.2355], ["C", 0.8333, 0.0, 0.2355], ["C", 0.6667, 0.1667, 0.2355], ["C", 0.8333, 0.5, 0.2355], ["C", 0.0, 0.8333, 0.2355], ["C", 0.0, 0.3333, 0.2355], ["H", 0.1667, 0.6667, 0.259], ["H", 0.3333, 0.0, 0.259], ["H", 0.1667, 0.1667, 0.259], ["H", 0.3333, 0.5, 0.259], ["H", 0.5, 0.8333, 0.259], ["H", 0.5, 0.3333, 0.259], ["H", 0.6667, 0.6667, 0.259], ["H", 0.8333, 0.0, 0.259], ["H", 0.6667, 0.1667, 0.259], ["H", 0.8333, 0.5, 0.259], ["H", 0.0, 0.8333, 0.259], ["H", 0.0, 0.3333, 0.259], ["N", 0.1722, 0.8548, 0.6421], ["Sc", 0.9838, 0.3345, 0.6601], ["N", 0.3411, 0.3508, 0.849], ["O", 0.5111, 0.6508, 0.872], ["O", 0.0147, 0.6584, 0.7418], ["O", 0.4032, 0.0239, 0.6957], ["Sc", 0.3219, 0.9561, 0.7816], ["O", 0.6642, 0.3346, 0.6391], ["N", 0.85, 0.5303, 0.6941], ["O", 0.2945, 0.7627, 0.8016], ["O", 0.7368, 0.2356, 0.8026], ["N", 0.8268, 0.8272, 0.9114], ["O", 0.945, 0.7925, 0.8532], ["Al", 0.1465, 0.739, 0.8256], ["Sc", 0.7924, 0.9872, 0.9328], ["Sc", 0.0854, 0.2869, 0.8828], ["O", 0.3905, 0.3594, 0.7447], ["O", 0.6883, 0.8509, 0.6394], ["Al", 0.94, 0.4723, 0.7201], ["O", 0.4991, 0.3202, 0.6901], ["N", 0.1698, 0.324, 0.9612], ["Sc", 0.1521, 0.6558, 0.9419], ["O", 0.9718, 0.1641, 0.9173], ["O", 0.5026, 0.009, 0.6382], ["Al", 0.1691, 0.8151, 0.7238], ["Sc", 0.8529, 0.7139, 0.7205], ["Al", 0.1438, 0.0038, 0.664], ["Sc", 0.0299, 0.0169, 0.7665], ["Sc", 0.5105, 0.1582, 0.9376], ["N", 0.3828, 0.1024, 0.8873], ["O", 0.8333, 0.3899, 0.7523], ["Al", 0.98, 0.8032, 0.9397], ["Al", 0.0407, 0.9543, 0.8297], ["O", 0.5214, 0.9572, 0.857], ["Al", 0.7017, 0.2104, 0.7657], ["O", 0.8504, 0.8908, 0.7383], ["O", 0.1561, 0.1891, 0.7959], ["Sc", 0.5373, 0.6969, 0.6699], ["O", 0.5046, 0.1318, 0.7556], ["Al", 0.8419, 0.0113, 0.6537], ["N", 0.8546, 0.4676, 0.8642], ["Sc", 0.8932, 0.3757, 0.8284], ["O", 0.8511, 0.1739, 0.9635], ["Al", 0.245, 0.9032, 0.8928], ["O", 0.981, 0.9772, 0.9628], ["O", 0.9657, 0.6397, 0.9178], ["Sc", 0.4118, 0.7758, 0.8759], ["Al", 0.0449, 0.2044, 0.7073], ["N", 0.1315, 0.8119, 0.9626], ["Sc", 0.2191, 0.3495, 0.7647], ["O", 0.6624, 0.6473, 0.6973], ["Al", 0.8381, 0.6039, 0.841], ["Sc", 0.6816, 0.4975, 0.6697], ["O", 0.1097, 0.9328, 0.9113], ["Al", 0.8896, 0.5625, 0.7724], ["O", 0.3717, 0.5351, 0.6932], ["O", 0.3705, 0.6953, 0.6403], ["O", 0.1871, 0.1656, 0.6935], ["O", 0.9947, 0.997, 0.6398], ["Al", 0.7642, 0.9736, 0.7199], ["Sc", 0.5003, 0.9618, 0.727], ["O", 0.9114, 0.9089, 0.801], ["O", 0.1741, 0.9181, 0.8132], ["Sc", 0.375, 0.1866, 0.7255], ["Al", 0.1969, 0.3222, 0.8243], ["O", 0.8294, 0.6728, 0.964], ["Al", 0.2868, 0.1957, 0.8734], ["N", 0.3173, 0.1608, 0.6425], ["O", 0.6502, 0.8557, 0.9649], ["N", 0.0485, 0.3892, 0.704], ["N", 0.0875, 0.077, 0.8619], ["O", 0.3205, 0.8371, 0.7473], ["Al", 0.0202, 0.5666, 0.8866], ["N", 0.6695, 0.5872, 0.827], ["O", 0.1966, 0.9861, 0.7477], ["Sc", 0.336, 0.8418, 0.6634], ["O", 0.3302, 0.1574, 0.9627], ["Al", 0.5468, 0.0989, 0.8784], ["O", 0.0567, 0.8567, 0.6948], ["N", 0.1059, 0.4659, 0.9091], ["N", 0.2006, 0.7039, 0.6947], ["O", 0.2555, 0.2817, 0.9062], ["Sc", 0.4961, 0.1712, 0.6616], ["Al", 0.0066, 0.3242, 0.9427], ["Sc", 0.5039, 0.5807, 0.7355], ["O", 0.3357, 0.8328, 0.9158], ["O", 0.5084, 0.512, 0.6412], ["O", 0.8318, 0.1561, 0.6361], ["Al", 0.2273, 0.5565, 0.708], ["O", 0.8351, 0.6565, 0.6399], ["Al", 0.4729, 0.8345, 0.944], ["O", 0.0488, 0.1883, 0.7448], ["Sc", 0.1576, 0.1411, 0.9394], ["Sc", 0.7129, 0.7224, 0.7923], ["N", 0.1843, 0.7377, 0.8664], ["Sc", 0.3342, 0.4777, 0.9317], ["Sc", 0.322, 0.3427, 0.6663], ["O", 0.5812, 0.8552, 0.7023], ["O", 0.7618, 0.6147, 0.76], ["N", 0.3412, 0.659, 0.9606], ["Al", 0.5074, 0.5186, 0.8478], ["O", 0.001, 0.5065, 0.6382], ["N", 0.6538, 0.3388, 0.9598], ["Sc", 0.7289, 0.5147, 0.933], ["O", 0.0456, 0.3241, 0.8411], ["O", 0.2589, 0.4783, 0.8003], ["Al", 0.629, 0.7061, 0.905], ["O", 0.5756, 0.8396, 0.9127], ["Sc", 0.0126, 0.67, 0.6658], ["Al", 0.9722, 0.9084, 0.8842], ["O", 0.6483, 0.1455, 0.9098], ["N", 0.5492, 0.5359, 0.9262], ["O", 0.2774, 0.5538, 0.7455], ["N", 0.9628, 0.5943, 0.8096], ["N", 0.8773, 0.082, 0.6895], ["O", 0.0017, 0.471, 0.9647], ["N", 0.5338, 0.7019, 0.7711], ["Al", 0.3473, 0.6516, 0.7813], ["O", 0.7086, 0.0746, 0.7428], ["O", 0.4948, 0.9918, 0.964], ["N", 0.1573, 0.3364, 0.6423]]}, "definitions": "The barrier for holes is the channel's valence edge less the insulator's, and that for electrons is the insulator's conduction edge less the channel's. By our own rule, the glass's valence edge passes over one filled level for every 20 anions, which in oxides usually puts it 0.2 to 0.7 eV under the highest, and with nitrogen can put it further. Its conduction edge passes over up to as many empty levels that are spread over fewer than ten atoms.", "run_times": ["r²SCAN and HSE06 on the channel's crystal (8 atoms): 8 s on 16 vCPUs (Intel Xeon).", "melt, quench and vibrations of the glass with PET-MAD, 6 runs (120 atoms): 1,239 to 2,184 s each on 4 vCPUs (AMD EPYC, Intel Xeon).", "r²SCAN relaxation of the glass in the DFT code, 6 runs (120 atoms): 134 to 387 s each on 16 vCPUs (AMD EPYC).", "levels of the glass in the DFT code, once with HSE06 and twice with dielectric-dependent PBE0, 6 runs (120 atoms): 192 to 407 s each on 16 vCPUs (AMD EPYC).", "melt and quench of the insulator on the channel with PET-MAD, 10 runs (289 atoms): 749 to 1,303 s each on 16 vCPUs (AMD EPYC, Intel Xeon).", "r²SCAN relaxation of the stack in the DFT code, 10 runs (385 atoms): 165 to 836 s each on 16 vCPUs (AMD EPYC, Intel Xeon)."]}